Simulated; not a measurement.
{"formula": "ErPdSn", "space_group": "P-62m", "property": "optical response and colour of a metal", "method": {"name": "r²SCAN", "program": "our DFT code", "known_error": "In our tests on 21 metals, its reflectance near 633 nm missed the measured one by 4 percentage points in the median, but by 19 to 28 in copper, TiN and AuAl₂, and in an earlier test by 38 in VN."}, "notes": ["The spectrum is that of independent particles, without local fields or spin–orbit coupling. The free electrons' damping isn't calculated, but taken as 0.1 eV. The transitions between bands are smeared by 0.1 eV, and their lifetimes, which would smooth peaks and dips, are left out.", "A reflectance is a flat surface's at normal incidence, and the colour is that of its mirror reflection in daylight. They and ε are means over polarisations. The film is free-standing and has that mean ε, and the sunlight is AM1.5G. The sphere is far smaller than the wavelength, and a value for a range is a mean over photon energy. The dip is the lowest clear local minimum from 390 to 750 nm, and its place is only rough.", "The 4f electrons of Er are held in the core, so every transition from or to them is missing.", "The lowest plasmon is taken as the first energy at which ε₁ rises through zero with an ε₂ under 2, or under 5 if that zero is sharp. The strongest peak of energy loss can lie far higher. Over 8 eV ε₁ often grazes zero, so the plasmon can be many eV wide, and another zero could have counted. Its energy hasn't been tested against measurement.", "The remaining notes are on the crystal's structure and ground state.", "Er is calculated as trivalent, with its 4f electrons held in the core, so their moment and levels are left out. Its PAW file is pslibrary's, regenerated with an added f projector that was set by agreement with VASP.", "The ground state's values with spin–orbit coupling are our DFT code's without it, plus the changes that VASP finds in r²SCAN, since our DFT code can't add it with our PAW files that hold 4f electrons in the core."], "structure": {"cell": {"a": 7.45, "c": 3.966}, "sites": [["Er", "3f", 0.4067, 0, 0], ["Pd", "1a", 0, 0, 0], ["Pd", "2d", "1/3", "2/3", 0.5], ["Sn", "3g", 0.7411, 0, 0.5]], "relaxed_in": "r²SCAN", "starting_structure": "a calculated one from the Materials Project"}, "values": {"unscreened_plasma_energy_of_free_electrons_eV": 3.22, "least_unscreened_plasma_energy_over_polarisations_eV": 2.69, "polarisation_of_plasmon_and_onset": "along c", "lowest_plasmon_eV": 14.23, "interband_onset_eV": null, "reflectance_percent": {"450 nm": 42, "550 nm": 47, "633 nm": 57, "650 nm": 59}, "permittivity_at_633_nm": {"ε1": -2.2, "ε2": 18}, "dip_in_reflectance": {"wavelength_nm": 470, "reflectance_percent": 41}, "interband_ε2": {"0.5 eV": 17, "0.75 eV": 8.3, "1 eV": 19, "1.25 eV": 33, "1.5 eV": 35, "2 eV": 16, "3 eV": 16, "5 eV": 7.1}, "plasmonic_quality_−ε1/ε2_at_633_nm": 0.12, "colour_CIELAB": {"L*": 75, "a*": 5, "b*": 6, "C*": 8}, "sunlight_absorbed_by_an_opaque_piece_percent": 47, "daylight_through_a_10_nm_film_percent": 29, "width_of_hyperbolic_range_eV": 0.0, "absorption_of_a_small_sphere_in_water_um2_per_um3": {"400 to 700 nm": 15, "700 to 1350 nm": 3.0}, "mean_interband_ε2_from_800_to_2500_nm": 23}, "ground_state": {"method": "r²SCAN", "program": "our DFT code", "energy_above_hull_meV_per_atom": 0, "magnetic_order_without_4f_moments": "none"}, "notes_on_the_results": {"notes": ["The free electrons' plasma energy is 3.22 eV (2.7 across c and 4.1 along c). The plasmon is given for light polarised along c, where the crystal conducts best. That polarisation's ε₁ first rises through zero at 0.66 eV, but with an ε₂ of 8.3 that is too damped to count as a plasmon. The lowest zero that is sharp, or has little loss, is the plasmon at 14.23 eV.", "Up to 8 eV, the mean ε₂ of the transitions between bands has local peaks of 42 at 1.4 eV and 17 at 3.2 eV. For light polarised along c, the ε₂ of the transitions between bands is already over 1 at 0.3 eV, the lowest energy that is looked at, so no onset is given. A clear window, in which it stays under 1 just above the plasmon, is looked for only where the plasmon lies under 5 eV.", "At 633 nm, by axis, ε is 1.2 + 21i across c and −8.9 + 12i along c. Depending on the polarisation, it reflects 53% across c and 64% along c, a contrast of 11 points.", "The absorption of a small sphere of it in water has no strong, clear peak between 0.5 and 5 eV, but rises to 71 μm² per μm³ by 5 eV. The sphere's plasmon needs ε₁ near −3.5 and a small ε₂.", "From 1.37 eV to 2.35 eV, ε₁ is negative for one polarisation and positive for another, and that is the widest of several such stretches. But to count as hyperbolic it has to be larger in size than ε₂ in both, and no such range is 0.05 eV wide. Within that stretch it comes nearest at 1.50 eV, where ε is 14 + 33i across c and −18 + 42i along c."]}, "run_times": {"this_property": ["Our DFT code, r²SCAN single point with independent-particle optics (9 atoms, 396 k-points, 85 empty bands): 33 min on 4 vCPUs (AMD EPYC)."]}}